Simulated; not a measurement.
{"formula": "Cs3Cd2MnBr9", "space_group": "P-3m1", "property": "refractive index and optical absorption", "method": {"name": "r²SCAN+U+rVV10 by independent particles, moved to HSE06's gap, without excitons, local fields, phonons or spin–orbit coupling", "program": "dft", "known_error": "We have no test on magnets, and in our tests on 54 other crystals with direct gaps over 1.2 eV, it missed the refractive index measured below the gap by 3% on average."}, "notes": ["In a magnet one shift for all transitions is crude, and those within an ion's own shell, which colour many such crystals, are missing.", "The onsets share the error of HSE06's gap. We have no test on such magnets, and in our tests on 44 magnetic insulators of 3d metals HSE06 missed the measured gap by 0.7 eV on average.", "The remaining notes are on the crystal's structure and ground state.", "In our tests on five chlorides and bromides, the gap in r²SCAN with a U was up to 1.5 eV too narrow.", "r²SCAN+U+rVV10 can choose the wrong magnetic order, or give one to a crystal that really has none."], "caution": "Some of these results are doubtful; see the notes after them.", "structure": {"cell": {"a": 7.709, "c": 9.443}, "sites": [["Cs", "1a", 0, 0, 0], ["Cs", "2d", "1/3", "2/3", 0.3328], ["Cd", "2d", "1/3", "2/3", 0.8293], ["Mn", "1b", 0, 0, 0.5], ["Br", "3e", 0.5, 0, 0], ["Br", "6i", 0.164, 0.836, 0.6632]], "relaxed_in": "r²SCAN+U+rVV10 (U = 1.7 eV on Mn)", "starting_structure": "a calculated one from the Alexandria database"}, "values": {"refractive_index_at_long_wavelengths": 1.92, "electronic_permittivity": 3.7, "refractive_index_at_589_nm": 1.99, "birefringence_at_long_wavelengths": 0.001, "birefringence_at_589_nm": 0.002, "abbe_number": null, "onset_of_direct_absorption_at_1_per_μm_eV": 2.91, "onset_above_band_gap_eV": 0.84, "onset_of_direct_absorption_at_10_per_μm_eV": 4.29, "direct_absorption_at_589_nm_per_μm": 0, "efficiency_of_an_ideal_solar_cell_0.5_μm_thick_by_direct_absorption_percent": 4.0}, "ground_state": {"method": "r²SCAN+U+rVV10", "program": "dft", "energy_above_hull_meV_per_atom": 20, "magnetic_order": "antiferromagnetic"}, "notes_on_the_results": {"notes": ["Every transition is moved up by 0.54 eV, which makes the least direct gap 2.36 eV, as in HSE06. The band gap in HSE06 is 2.07 eV, and without phonons nothing is absorbed between the two.", "The transition across r²SCAN+U+rVV10's least direct gap is forbidden or nearly so: its Kane energy 2|p|²/m is under 0.01 eV. The first transition at that point whose mean Kane energy is 1 eV or more lies 0.53 eV higher.", "Direct absorption that is under 1 per μm, but can still matter in a thick piece, begins at the least direct gap of 2.36 eV.", "The polarisations' onsets lie close together: their spread, from where one reaches 1 per μm to where all do, is 0.01 eV.", "Up to 9 eV, the mean ε₂, smoothed by 0.1 eV, has a peak of 4.7 at 8.3 eV.", "The mean index rises by 0.0672 from 656 to 486 nm, for an Abbe number of 14.8, which doesn't count, since the crystal absorbs at or near those wavelengths.", "Sunlight (AM1.5G) offers 13.0 mA/cm² above the band gap of 2.07 eV, of which a film 500 nm thick on a mirror, with no reflection at its front, absorbs 2.5 by direct transitions. With only the radiative loss of a perfect absorber with that gap, a film's efficiency would be 4.0%.", "The order of its spins splits polarisations that the given structure makes alike, so the spread of the onsets is unsure, and the birefringence may owe something to that order."]}, "run_times": {"this_property": ["HSE06 single point with band energies (30 atoms, 9 k-points, bands at 5 k-points, spin-polarised): 2.8 min on 32 vCPUs (Intel Xeon).", "r²SCAN+U+rVV10 single point with independent-particle optics (30 atoms, 72 k-points, 322 bands, k·p interpolation between the k-points, spin-polarised): 7.2 min on 16 vCPUs (Intel Xeon).", "r²SCAN+U+rVV10 single point with independent-particle optics (30 atoms, 72 k-points, 1 k-point for the optics, 68 empty bands, spin-polarised): 3.5 min on 16 vCPUs (Intel Xeon).", "Together these used 4.4 vCPU-hours."]}}